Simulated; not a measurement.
{"material": "amorphous SiO₂/largely crystalline HfO₂ with an oxide layer of 75% Zr and 25% Hg", "family": "dipole layers between amorphous silica and largely crystalline hafnia", "design": {"dopant": "Zr", "codopant": "Hg", "share": 25}, "added_cations_1e14_per_cm2": {"Hg": 1.81, "Zr": 5.44}, "method": "Learned potentials made this structure. NEP89 quenched the two films, and PET-MAD relaxed them, and then, with every mass set to 25 u, melted the middle of the stack at 5000 K, held it at 3200 K for 4.5 ps, cooled it to 1400 K in 9 ps and then to 100 K, and relaxed it. r²SCAN at 500 eV (PAW, Γ point, dipole correction) then relaxed it for up to 12 steps, towards 0.12 eV/Å. Atoms tagged 0 stayed where the potentials put them, and those tagged 2 moved as one body. The undoped stacks' and crystalline oxides' values were calculated beforehand in the DFT code, with the same PAW files. A threshold shift is the vacuum step of a blank, which is the same stack with a layer of HfO₂, less this stack's.", "check_against_measurements": "This method missed its check: for six elements, differences between mean shifts were 0.32 V off, where 0.25 was allowed and predicting no change gives 0.44. That supports a large change's direction, and not its size. The other quantities are unchecked. No measured shift was compared for Hg. No measured shift was compared for Zr.", "limits": "There is no silicon channel, gate metal or fixed charge, and the layer was put at the interface by hand. The potentials have no explicit long-range electrostatics. PET-MAD's energies favour large dipoles more than r²SCAN's do, so it probably exaggerates differences between layers. The slab's free faces can set its gap. The melt's height is fixed by an assumed volume for each oxide, which the added thickness mostly repeats.", "note": "This is one small glass. Its step scatters from glass to glass by 0.6 to 1.2 V, depending on the layer, so only the mean of many is a prediction. A state's shares are as the DFT code divides it among the atoms, and another division would give other shares.", "zero_of_the_shifts": "The blank only adds HfO₂ to HfO₂, which should shift nothing, yet its vacuum step lies 0.26 ± 0.05 V from that of the stack with no layer, for an unknown cause. So the zero of these shifts is unsure by about that much, and those from the blank were mostly more negative than the measured ones.", "threshold_shift_of_all_cells_V": {"mean": -0.465, "standard_error": 0.078, "cells": 104, "mean_from_the_stack_with_no_layer": -0.166}, "r2SCAN": {"vacuum_step_hafnia_less_silica_eV": -1.272, "slab_gap_eV": 2.976, "highest_filled_state_shares": {"O": 0.96, "Si": 0.0, "Hf": 0.04, "Hg": 0.0, "Zr": 0.0}, "lowest_empty_state_shares": {"O": 0.5, "Si": 0.0, "Hf": 0.06, "Hg": 0.39, "Zr": 0.05}, "threshold_shift_V": -0.336, "largest_force_left_eV_per_angstrom": 0.074, "dopants": {"Hg": {"effective_coordination_number": 2.76, "oxygen_bond_angstrom": 2.096, "share_of_its_oxygens_on_Si": 0.33, "share_of_its_oxygens_on_Hf": 0.67}, "Zr": {"effective_coordination_number": 4.67, "oxygen_bond_angstrom": 2.038, "share_of_its_oxygens_on_Si": 0.35, "share_of_its_oxygens_on_Hf": 0.57}}, "Si_O_Si_bridges": 41, "oxygens_on_one_Si": 14, "O_O_bonds": 0}, "structure_from_the_learned_potentials": {"cell_angstrom": [10.5, 10.5, 29.0], "elements": "O O O Si O Si O Si O O O Si Si O Si O Si O O Si O O O Si Si O O O Si Si O Si O Si O Si O Si O Si O O Si O Si O O O O Si O O O O O O O O O O Si O Si O Si O O O O O Si O Hf Hf O Hf O O O O O O Hf O Hf Hf O Hf O Hf O O O O O Hf Hf Hf O O Hf O Hf O O O O Hf Hf O O O Hf O O O Hf O O Hf O O O Hf O O O O O O Hf O Hf O O O Hf O O Hf O O Hf O Hg O Zr O Zr O O Hg Zr O O O Zr O O O O O O Zr Zr O", "tags": "1110100110100011111010010000001110010101011001001011010100111100100011102221121221221211112211121112121211212121221211222122212121112122121212211111111111111111111111", "positions_angstrom": [[2.54, 5.873, 9.857], [7.112, 4.849, 12.278], [4.489, 0.184, 9.695], [3.048, 6.274, 8.4], [6.097, 6.042, 10.001], [3.704, 4.766, 5.935], [3.866, 1.414, 7.446], [6.632, 1.015, 12.808], [6.308, 8.337, 15.153], [5.513, 8.206, 5.32], [8.634, 6.463, 10.894], [8.765, 9.824, 6.253], [5.03, 0.634, 8.262], [2.208, 0.648, 5.496], [3.343, 10.196, 10.728], [6.248, 10.494, 11.595], [5.696, 7.285, 8.99], [8.295, 8.883, 11.558], [8.517, 1.456, 9.758], [8.962, 6.721, 6.444], [4.046, 4.586, 11.72], [8.94, 5.704, 7.724], [10.147, 10.12, 5.409], [2.622, 4.797, 11.032], [7.987, 1.631, 8.24], [7.657, 6.452, 5.474], [0.04, 3.918, 8.881], [5.44, 9.821, 7.371], [5.764, 9.775, 5.764], [8.961, 4.293, 8.52], [2.98, 0.946, 11.692], [6.711, 8.968, 11.351], [0.78, 1.39, 9.217], [3.611, 1.467, 5.845], [2.461, 5.691, 5.332], [5.23, 8.271, 13.918], [8.666, 0.412, 7.443], [9.002, 1.702, 11.276], [1.766, 6.825, 7.579], [0.852, 10.266, 9.033], [6.324, 6.992, 7.518], [7.972, 4.245, 9.802], [7.082, 4.663, 13.901], [6.371, 1.542, 8.312], [6.106, 6.777, 5.912], [9.81, 0.427, 11.872], [8.414, 3.063, 7.59], [5.112, 5.533, 5.509], [2.129, 9.729, 9.808], [1.471, 6.856, 5.97], [6.273, 8.542, 9.845], [10.115, 9.474, 9.73], [4.819, 0.511, 5.168], [7.629, 5.947, 14.726], [8.879, 8.308, 6.849], [4.166, 6.995, 14.074], [3.632, 4.993, 7.556], [3.628, 3.132, 5.523], [3.468, 8.903, 11.735], [10.143, 2.859, 11.215], [9.79, 9.4, 11.327], [6.011, 8.07, 12.524], [1.202, 9.896, 5.915], [1.726, 8.403, 5.435], [7.402, 5.418, 10.786], [1.096, 9.805, 7.519], [4.09, 7.516, 8.599], [7.354, 10.024, 5.436], [7.743, 2.036, 12.207], [2.054, 3.4, 10.467], [0.654, 2.837, 9.923], [10.402, 6.494, 5.702], [4.11, 9.461, 23.398], [9.366, 9.456, 23.41], [5.256, 0.708, 23.832], [3.526, 6.716, 16.301], [1.56, 4.226, 20.174], [0.33, 2.456, 22.013], [7.246, 7.591, 20.189], [5.582, 5.96, 22.012], [5.252, 4.211, 23.827], [5.38, 6.044, 16.661], [4.106, 5.957, 23.397], [8.112, 2.456, 21.827], [7.884, 9.309, 19.528], [1.448, 0.708, 22.295], [5.562, 2.621, 18.97], [3.774, 4.847, 13.667], [4.042, 3.668, 17.112], [2.517, 5.879, 19.671], [0.333, 9.458, 22.014], [8.108, 5.96, 21.826], [2.975, 1.298, 15.936], [9.439, 1.659, 18.669], [8.628, 0.845, 16.128], [1.442, 7.707, 22.291], [7.699, 2.51, 19.511], [4.201, 1.743, 17.899], [7.988, 3.443, 14.492], [2.816, 0.713, 23.77], [5.68, 4.599, 18.188], [0.01, 7.702, 23.825], [2.204, 3.278, 16.105], [5.252, 7.708, 23.828], [7.183, 0.149, 14.035], [3.877, 0.059, 18.95], [8.07, 0.708, 23.788], [8.455, 5.702, 19.807], [4.107, 2.457, 23.399], [7.128, 0.621, 20.084], [2.855, 5.954, 21.808], [1.511, 9.478, 17.694], [1.444, 4.206, 22.292], [2.861, 9.469, 21.81], [0.2, 3.307, 16.169], [5.588, 9.461, 22.018], [0.562, 2.568, 19.504], [4.364, 5.573, 19.277], [2.813, 4.209, 23.766], [9.364, 2.454, 23.409], [0.327, 5.955, 22.009], [9.366, 3.834, 19.807], [8.067, 7.709, 23.783], [6.698, 4.209, 22.309], [0.009, 4.205, 23.827], [1.873, 10.282, 14.03], [2.86, 2.456, 21.809], [1.243, 0.738, 20.19], [2.813, 7.71, 23.76], [7.44, 5.87, 18.082], [2.352, 9.705, 19.677], [2.102, 6.468, 17.739], [9.362, 5.954, 23.408], [7.322, 9.014, 17.555], [8.066, 4.207, 23.783], [8.116, 9.466, 21.827], [8.79, 2.837, 16.148], [0.014, 0.705, 23.83], [1.864, 7.772, 20.105], [6.702, 0.709, 22.312], [2.015, 7.968, 15.225], [5.586, 2.458, 22.019], [6.697, 7.709, 22.31], [4.287, 9.604, 14.21], [10.35, 5.895, 11.718], [4.05, 8.567, 16.845], [3.432, 1.222, 13.569], [10.248, 6.26, 19.168], [7.369, 6.996, 16.392], [1.786, 5.484, 12.312], [0.387, 8.522, 12.17], [10.226, 0.073, 17.237], [0.243, 7.575, 17.866], [7.522, 3.33, 17.564], [1.96, 2.411, 18.079], [9.377, 7.39, 16.52], [6.838, 10.258, 15.959], [5.293, 1.765, 13.276], [9.756, 9.012, 19.024], [5.494, 0.907, 16.646], [2.78, 3.058, 14.044], [2.594, 5.163, 15.346], [5.529, 4.418, 14.282], [2.114, 8.534, 13.188], [2.778, 9.725, 15.988], [6.868, 4.346, 20.136]]}, "structure_after_r2SCAN": {"cell_angstrom": [10.5, 10.5, 29.0], "elements": "O O O Si O Si O Si O O O Si Si O Si O Si O O Si O O O Si Si O O O Si Si O Si O Si O Si O Si O Si O O Si O Si O O O O Si O O O O O O O O O O Si O Si O Si O O O O O Si O Hf Hf O Hf O O O O O O Hf O Hf Hf O Hf O Hf O O O O O Hf Hf Hf O O Hf O Hf O O O O Hf Hf O O O Hf O O O Hf O O Hf O O O Hf O O O O O O Hf O Hf O O O Hf O O Hf O O Hf O Hg O Zr O Zr O O Hg Zr O O O Zr O O O O O O Zr Zr O", "tags": "1110100110100011111010010000001110010101011001001011010100111100100011102221121221221211112211121112121211212121221211222122212121112122121212211111111111111111111111", "positions_angstrom": [[2.524, 5.896, 9.852], [7.232, 4.983, 12.273], [4.485, 0.201, 9.697], [3.048, 6.274, 8.4], [6.133, 6.097, 10.004], [3.704, 4.766, 5.935], [3.866, 1.414, 7.446], [6.653, 1.127, 12.735], [6.364, 8.471, 15.099], [5.513, 8.206, 5.32], [8.712, 6.509, 10.74], [8.765, 9.824, 6.253], [5.03, 0.634, 8.262], [2.208, 0.648, 5.496], [3.329, 10.252, 10.732], [6.337, 10.602, 11.505], [5.701, 7.316, 8.982], [8.305, 8.884, 11.539], [8.539, 1.478, 9.752], [8.962, 6.721, 6.444], [4.076, 4.682, 11.704], [8.94, 5.704, 7.724], [10.147, 10.12, 5.409], [2.635, 4.833, 11.036], [7.987, 1.631, 8.24], [7.657, 6.452, 5.474], [0.04, 3.918, 8.881], [5.44, 9.821, 7.371], [5.764, 9.775, 5.764], [8.961, 4.293, 8.52], [2.963, 1.026, 11.659], [6.731, 9.052, 11.301], [0.824, 1.41, 9.207], [3.611, 1.467, 5.845], [2.461, 5.691, 5.332], [5.259, 8.422, 13.891], [8.666, 0.412, 7.443], [9.019, 1.758, 11.265], [1.766, 6.825, 7.579], [0.868, 10.284, 9.03], [6.324, 6.992, 7.518], [7.977, 4.256, 9.805], [7.184, 4.79, 13.892], [6.371, 1.542, 8.312], [6.106, 6.777, 5.912], [9.777, 0.464, 11.889], [8.414, 3.063, 7.59], [5.112, 5.533, 5.509], [2.134, 9.734, 9.815], [1.471, 6.856, 5.97], [6.277, 8.597, 9.808], [10.124, 9.52, 9.74], [4.819, 0.511, 5.168], [7.736, 6.079, 14.701], [8.879, 8.308, 6.849], [4.198, 7.146, 14.054], [3.632, 4.993, 7.556], [3.628, 3.132, 5.523], [3.464, 8.998, 11.782], [10.193, 2.874, 11.213], [9.786, 9.444, 11.332], [5.997, 8.204, 12.481], [1.202, 9.896, 5.915], [1.726, 8.403, 5.435], [7.459, 5.48, 10.751], [1.096, 9.805, 7.519], [4.09, 7.516, 8.599], [7.354, 10.024, 5.436], [7.766, 2.166, 12.173], [2.089, 3.432, 10.459], [0.691, 2.857, 9.916], [10.402, 6.494, 5.702], [4.188, 9.686, 23.349], [9.445, 9.681, 23.361], [5.335, 0.933, 23.783], [3.59, 6.865, 16.304], [1.637, 4.446, 20.122], [0.409, 2.681, 21.964], [7.308, 7.81, 20.147], [5.661, 6.185, 21.964], [5.331, 4.435, 23.778], [5.465, 6.203, 16.586], [4.184, 6.182, 23.348], [8.191, 2.681, 21.778], [7.934, 9.511, 19.456], [1.526, 0.933, 22.246], [5.651, 2.812, 18.915], [3.865, 4.989, 13.643], [4.115, 3.855, 17.058], [2.602, 6.092, 19.637], [0.412, 9.682, 21.966], [8.186, 6.184, 21.777], [3.013, 1.459, 15.913], [9.526, 1.954, 18.498], [8.654, 0.985, 16.079], [1.521, 7.931, 22.242], [7.787, 2.73, 19.453], [4.28, 1.948, 17.85], [8.069, 3.562, 14.492], [2.895, 0.937, 23.721], [5.762, 4.792, 18.123], [0.088, 7.927, 23.776], [2.261, 3.456, 16.063], [5.331, 7.933, 23.779], [7.194, 0.27, 13.97], [3.909, 0.272, 18.896], [8.149, 0.933, 23.739], [8.513, 5.919, 19.764], [4.186, 2.682, 23.351], [7.245, 0.84, 20.022], [2.934, 6.179, 21.759], [1.56, 9.684, 17.652], [1.522, 4.431, 22.244], [2.94, 9.694, 21.761], [0.266, 3.498, 16.112], [5.666, 9.686, 21.969], [0.634, 2.794, 19.448], [4.431, 5.789, 19.194], [2.892, 4.434, 23.717], [9.443, 2.678, 23.36], [0.406, 6.18, 21.96], [9.433, 4.056, 19.786], [8.146, 7.933, 23.734], [6.776, 4.433, 22.26], [0.088, 4.43, 23.778], [1.911, 10.398, 14.026], [2.939, 2.68, 21.76], [1.29, 0.964, 20.137], [2.892, 7.935, 23.711], [7.497, 6.09, 18.048], [2.391, 9.924, 19.627], [2.148, 6.633, 17.709], [9.44, 6.179, 23.36], [7.357, 9.186, 17.497], [8.145, 4.432, 23.734], [8.195, 9.69, 21.778], [8.873, 2.979, 16.158], [0.092, 0.93, 23.781], [1.93, 7.988, 20.049], [6.781, 0.934, 22.263], [2.077, 8.111, 15.254], [5.665, 2.683, 21.97], [6.776, 7.934, 22.261], [4.342, 9.761, 14.22], [10.4, 5.97, 11.617], [4.126, 8.721, 16.832], [3.438, 1.358, 13.526], [10.296, 6.477, 19.122], [7.451, 7.167, 16.34], [1.784, 5.527, 12.292], [0.381, 8.578, 12.19], [10.279, 0.24, 17.14], [0.311, 7.77, 17.818], [7.584, 3.57, 17.511], [2.039, 2.64, 18.038], [9.45, 7.618, 16.467], [6.859, 10.412, 15.896], [5.294, 1.864, 13.168], [9.804, 9.23, 18.961], [5.557, 1.117, 16.576], [2.857, 3.21, 14.015], [2.671, 5.326, 15.303], [5.62, 4.548, 14.244], [2.104, 8.626, 13.219], [2.861, 9.888, 15.973], [6.935, 4.556, 20.088]]}, "run_times": ["melt and quench of 2 cells with the learned potential PET-MAD, 64 runs (166 atoms): 2,075 to 6,027 s each on 4 vCPUs (AMD EPYC, Intel Xeon).", "r²SCAN relaxation, 120 runs (166 atoms): 161 to 1,134 s each on 16 vCPUs (AMD EPYC, Intel Xeon).", "HSE06 single point, 3 runs (166 atoms): 475 to 554 s each on 16 vCPUs (AMD EPYC)."]}